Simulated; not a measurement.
{"formula": "Nb2Co3Pt2", "space_group": "C2/m", "property": "relaxed structure and formation energy", "method": {"name": "r²SCAN", "program": "dft", "known_error": "On magnetic metals in our tests, it missed measured formation enthalpies by 0.08 eV per atom and volumes by 2% on average. Its competing phases and elements may have used any of our builds. Put on one zero, their energies agreed within 0.13 meV per atom in nine of ten, but about one magnetic run in fifty ended in another state."}, "notes": ["A learned potential took the relaxation's first steps, and DFT finished it. No distortion of lower symmetry was looked for, except any that an order of spins or orbitals brings, so the crystal may be unstable against one.", "The values with spin–orbit coupling rest on a further run, with no atom moved and the spins started along c. All the others leave it out.", "The hull is built from a list of measured and predicted phases of these elements, in the same method. Most of those were relaxed by a learned potential and then loosely by DFT, which in a few left the potential's cell as it was.", "In our tests the cohesive energies of 22 transition metals missed by 0.4 eV per atom on average, and a compound carries its elements' errors in proportion.", "The states at the Fermi level are averaged over about 0.1 eV.", "A label such as Co1 counts that element's sites, in the structure's order.", "The formation energy is relative to bcc Nb, ferromagnetic fcc Co (lower in r²SCAN than its usual form) and fcc Pt.", "Our list of phases has no other structure of this formula, so none was compared.", "r²SCAN puts the magnetic metals Cr, Fe and Co too low in energy beside many of their compounds, so one that has been made can seem unstable, most of all where that element is among its competing phases. In our tests, the formation energies of CoSb, Co₂P, Zr₂Co, HfCo₂, FeGe, FeSi and Cr₃Si lay about 0.1 to 0.2 eV per atom above measured ones, but those of Pt's alloys with Cr or Fe (CrPt₃, FePt, FePt₃ and Fe₃Pt) lay about as far below.", "r²SCAN can give a metal moments that are too large, or that the real one lacks, and can choose the wrong order."], "caution": "Some of these results are doubtful; see the notes after them.", "values": {"formation_energy_eV_per_atom": -0.318, "energy_above_hull_meV_per_atom": 88, "cohesive_energy_eV_per_atom": 5.8, "band_gap_eV": 0.0, "states_at_fermi_level_per_eV_per_atom": 0.65, "unenhanced_sommerfeld_coefficient_mJ_per_K2_per_mol_of_atoms": 1.52, "density_g_per_cm3": 12.83, "volume_Å3_per_atom": 13.92, "magnetic_order": "ferromagnetic", "kind_of_order_is_decided_in_this_method": false, "net_moment_μB_per_formula_unit": 2.74, "formation_energy_with_spin_orbit_eV_per_atom": -0.315, "band_gap_with_spin_orbit_eV": 0.0, "states_at_fermi_level_with_spin_orbit_per_eV_per_atom": 0.65, "dimensions_of_bonding": 3, "is_polar": false, "nearest_neighbours_Å": {"Nb–Co": 2.43, "Co–Pt": 2.63}, "neighbours": {"Nb": "6 Co at 2.43 to 2.75 Å, 5 Pt (1 at 2.71, 2 at 2.75 and 2 at 2.83 Å) and 1 Nb at 3.06 Å [cuboctahedron]", "Co1": "4 Nb at 2.62 Å, 2 Pt at 2.63 Å and 6 Co (4 at 2.63 and 2 at 2.74 Å) [cuboctahedron]", "Co2": "4 Nb (1 at 2.43, 2 at 2.64 and 1 at 2.75 Å), 5 Co (2 at 2.60, 2 at 2.63 and 1 at 2.74 Å) and 3 Pt (2 at 2.70 and 1 at 2.89 Å) [cuboctahedron]", "Pt": "4 Co (1 at 2.63, 2 at 2.70 and 1 at 2.89 Å), 5 Nb (1 at 2.71, 2 at 2.75 and 2 at 2.83 Å) and 3 Pt at 2.76 Å [cuboctahedron]"}, "lowest_mixture_of_other_formulas": [{"formula": "NbPt", "space_group": "P4/mmm", "share_of_atoms": 0.571, "formation_energy_eV_per_atom": -0.71, "structure_is_by_analogy": true}, {"formula": "Co", "share_of_atoms": 0.429}], "energy_above_that_mixture_meV_per_atom": 88}, "structure": {"cell": {"a": 8.628, "b": 3.755, "c": 6.086, "beta": 98.78}, "sites": [["Nb", "4i", 0.4173, 0, 0.259], ["Co", "2a", 0, 0, 0], ["Co", "4i", 0.2918, 0, 0.8729], ["Pt", "4i", 0.1399, 0, 0.4156]], "relaxed_in": "r²SCAN", "before_relaxation": {"source": "a calculated one from the Alexandria database", "space_group": "C2/m", "cell": {"a": 8.706, "b": 3.755, "c": 6.097, "beta": 97.13}, "sites": [["Nb", "4i", 0.4217, 0, 0.2593], ["Co", "2a", 0, 0, 0], ["Co", "4i", 0.2887, 0, 0.8818], ["Pt", "4i", 0.1404, 0, 0.4093]]}}, "notes_on_the_results": {"notes": ["The magnetic order is undecided, since the lowest states are too close to rank with confidence."]}, "run_times": {"relaxation_and_ground_state": ["The learned potential PET-OMat, first guess at the structure, which DFT may not use (7 atoms): 9 s on 4 vCPUs (AMD EPYC).", "r²SCAN single point, 3 runs: from 13 s (7 atoms, 576 k-points, light settings) to 18 s (14 atoms, 48 k-points, spin-polarised) on 4 vCPUs (AMD EPYC), summing to 45 s.", "r²SCAN single point, 17 runs (spin-polarised): from 10 s (7 atoms, 576 k-points, light settings) to 75 s (28 atoms, 144 k-points, light settings) on 16 vCPUs (AMD EPYC), summing to 7.4 min.", "r²SCAN relaxation, 4 runs (spin-polarised): from 15 s (7 atoms, 400 k-points, 7 steps) to 1.7 min (14 atoms, 200 k-points, 14 steps) on 16 vCPUs (AMD EPYC), summing to 3.2 min.", "r²SCAN single point with band energies (7 atoms, 960 k-points, bands at 598 k-points, spin-polarised): 40 s on 16 vCPUs (AMD EPYC).", "r²SCAN single point with density of states (7 atoms, 240 k-points, 1,920-point k-mesh for the density of states, spin-polarised): 17 s on 16 vCPUs (AMD EPYC).", "r²SCAN+SOC single point with density of states (7 atoms, 240 k-points, 1,920-point k-mesh for the density of states): 58 s on 16 vCPUs (AMD EPYC).", "Together these used 3.4 vCPU-hours."]}}